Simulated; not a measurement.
{"formula": "PtCuAu14", "space_group": "Amm2", "property": "plasma frequency and Fermi velocity", "method": {"name": "r²SCAN", "program": "The DFT code and BoltzTraP2 26.3.1", "known_error": "In our tests on 28 metals, its plasma frequencies missed the measured ones by 13% in the median and were mostly too high, most of all in the magnets Fe and FeSn, at 1.7 and 2.6 times the measured."}, "notes": ["BoltzTraP2 interpolated the bands from 6444 irreducible k-points. The sums over the Fermi surface are at 300 K, without spin–orbit coupling. The plasma frequency is Drude's, unscreened. All electrons are taken to have one mean free path λ, which isn't calculated. Correlations that make electrons heavier are left out."], "values": {"plasma_frequency_eV": 6.72, "rms_fermi_velocity_1e5_m_per_s": 10.3, "resistivity_times_mean_free_path_1e-16_ohm_m2": 11.9, "lowest_plasma_frequency_eV": 6.31, "highest_plasma_frequency_eV": 7.25, "resistivity_times_mean_free_path_along_best_axis_1e-16_ohm_m2": 10.3, "resistivity_times_mean_free_path_along_worst_axis_1e-16_ohm_m2": 13.3}, "structure": {"cell": {"a": 9.517, "b": 5.787, "c": 9.921}, "sites": [["Pt", "2a", 0, 0, 0], ["Cu", "2a", 0, 0, 0.4996], ["Au", "2b", 0.5, 0, 0.1607], ["Au", "2b", 0.5, 0, 0.6607], ["Au", "4c", 0.2459, 0, 0.3315], ["Au", "4c", 0.2492, 0, 0.8308], ["Au", "4d", 0, 0.2499, 0.2524], ["Au", "4e", 0.5, 0.249, 0.4119], ["Au", "8f", 0.2409, 0.2474, 0.5787]], "relaxed_in": "r²SCAN", "starting_structure": "a calculated one from the Alexandria database"}, "ground_state": {"method": "r²SCAN", "program": "dft", "energy_above_hull_meV_per_atom": 29, "magnetic_order": "none"}, "notes_on_the_results": {"notes": ["The plasma frequency is 7.25 eV along a, 6.56 along b and 6.31 along c, with a root mean square of 6.72. On their own k-mesh, these sums have 0.28 states per eV and atom at the Fermi level.", "The resistivity times λ is 10.3 × 10⁻¹⁶ Ω m² along a, 12.3 along b and 13.3 along c, with a harmonic mean of 11.9."]}, "run_times": {"this_property": ["r²SCAN single point with band energies, 25 runs (16 atoms, 180 k-points): from 23 s (bands at 154 k-points) to 5.2 min (bands at 586 k-points) on 16 vCPUs, summing to 54 min.", "BoltzTraP2, band interpolation and Boltzmann transport, 5 runs (16 atoms, 7 bands): from 11 s (60 irreducible k-points) to 55 s (2,349 irreducible k-points) on 4 vCPUs (AMD EPYC), summing to 2.0 min.", "BoltzTraP2, band interpolation and Boltzmann transport (16 atoms, 7 bands, 6,444 irreducible k-points): 2.4 min on 32 vCPUs (AMD EPYC).", "Together these used 16 vCPU-hours."]}}